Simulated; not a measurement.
{"formula": "Rh2ZnIn", "space_group": "P4/mmm", "property": "phonon-limited electrical resistivity", "method": {"name": "Harmonic phonons and their coupling to the electrons by linear response in r²SCAN, without spin–orbit coupling, and then the Boltzmann equation, whose result our own script scales to the converged plasma energy", "program": "dft", "known_error": "In our tests it gave 0.35 to 1.6 times the measured resistivities of 37 compounds, and typically 0.85 times."}, "notes": ["The mesh of phonons stands for a supercell 11 Å wide. The electrons' smearing of 0.4 eV, with which the phonons were calculated, can hide a weak charge-density wave. For the sums over the Fermi surface, the phonons and their coupling were interpolated onto a much denser mesh.", "The resistivity that is given without an axis is the inverse of the conductivity's mean over directions, the mean free path is a mean too, and the plasma energy a root mean square.", "The mean free path isn't scaled to the converged plasma energy, and its convergence with the mesh for the Fermi surface wasn't checked. With an eighth of the points on the mesh for the Fermi surface, the resistivity comes out within 1%, and the wire's differs by under 1%. The full mesh's density of states is within 3% of the converged one. The phonons' own mesh wasn't refined. At q = (0, 0, 0.5), q = (0.5, 0, 0), q = (0.5, 0, 0.5) and q = (0.5, 0.5, 0) in the reciprocal axes of the cell that is given, where a distortion would double the primitive cell, the phonons are merely interpolated, so an instability there could be missed.", "In our tests on 20 superconductors, λ in r²SCAN was typically 1.5 times the value inferred from experiment."], "values": {"resistivity_300K_microohm_cm": 3.8, "resistivity_by_axis_300K_microohm_cm": {"a": 3.7, "c": 4.2}, "resistivity_rise_300K_percent_per_K": 0.36, "resistivity_77K_microohm_cm": 0.64, "resistivity_of_8nm_wire_along_best_of_three_axes_300K_microohm_cm": 21, "current_weighted_mean_free_path_300K_nm": 38, "drude_lifetime_300K_fs": 43, "electronic_thermal_conductivity_by_wiedemann_franz_300K_W_per_m_K": 190, "plasma_energy_eV": 5.4, "plasma_energy_by_axis_eV": {"a": 5.6, "c": 5.2}, "root_mean_square_fermi_speed_1e6_m_per_s": 0.73, "states_of_both_spins_at_fermi_level_per_eV_per_atom": 0.32, "electron_phonon_coupling_lambda": 0.09, "transport_electron_phonon_coupling": 0.1, "phonon_energy_below_which_half_of_the_transport_coupling_lies_meV": 16, "phonon_energy_below_which_half_of_the_resistivity_at_77K_lies_meV": 14}, "structure": {"cell": {"a": 3.105, "c": 6.154}, "sites": [["Rh", "2g", 0, 0, 0.2341], ["Zn", "1c", 0.5, 0.5, 0], ["In", "1d", 0.5, 0.5, 0.5]], "relaxed_in": "r²SCAN", "starting_structure": "a calculated one from the Open Quantum Materials Database"}, "ground_state": {"method": "r²SCAN", "program": "dft", "energy_above_hull_meV_per_atom": 0, "magnetic_order": "none"}, "notes_on_the_results": {"notes": ["In μΩ cm, the resistivity is 1207 times the transport coupling, λ_tr, over the square of the plasma energy in eV, times 0.97 for how fully 300 K excites the phonons, and times 0.96 for the rest: the current favours the states that scatter least, and the bands change within kT of the Fermi level. The rise with temperature and the value at 77 K are by Ziman's formula, which at 77 K lay 10 to 80% above the full Boltzmann equation in our tests.", "The wire is a square one along a, the best of three directions at right angles, whose walls scatter every electron diffusely. Wires in other directions may differ: in our two tests on cubic metals, they gave up to 7% more in NiAl, and about twice as much in ReO₃."]}, "run_times": {"this_property": ["r²SCAN single point (4 atoms, 144 k-points): 7 s on 4 vCPUs (Intel Xeon).", "r²SCAN relaxation (4 atoms, 576 k-points, 4 steps): 9 s on 4 vCPUs (Intel Xeon).", "r²SCAN relaxation (4 atoms, 3,584 k-points, 4 steps): 14 s on 16 vCPUs (Intel Xeon).", "r²SCAN DFPT electron–phonon coupling with its ground state, Boltzmann resistivity and Eliashberg equations (4 atoms, 486 k-points, 18-point q-mesh, 9,216-point fine k- and q-mesh): 22 min on 16 vCPUs (AMD EPYC).", "Together these used 5.8 vCPU-hours."]}}